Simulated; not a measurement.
{"formula": "Y4Co2Zn3", "space_group": "P2/m", "property": "Bader charges", "method": {"name": "r²SCAN, with Bader's analysis of the density", "program": "our DFT code", "known_error": "In our tests on over 100 crystals, our DFT code's and VASP's mean charges of an element differed by 0.01 e in the median, and by about 0.3 e at most, in perchlorates, where our DFT code's match a calculation with all the electrons."}, "notes": ["Sites are numbered by element in the order of the structure's list, and are given only where an element's atoms differ by 0.05 e or more.", "A Bader charge is not an oxidation state: in a salt it's usually smaller, and in an alloy it also counts how the atoms share the space.", "Our own script averages the atoms' charges, and gives any maximum of the density on a bond between two like atoms of a non-metal or metalloid to those atoms.", "Electrons between the atoms, as in an electride, count as an atom's unless the density has a maximum there.", "The remaining notes are on the crystal's structure and ground state.", "r²SCAN puts the magnetic metals Cr, Fe and Co too low in energy beside many of their compounds, so one that has been made can seem unstable, most of all where that element is among its competing phases.", "r²SCAN can give a metal moments that are too large, or that the real one lacks, and can choose the wrong order."], "values": {"mean_charges_e": {"Y": 1.46, "Co": -1.2, "Zn": -1.14}, "charges_of_unlike_sites_e": {"Y1": 1.37, "Y2": 1.55, "Zn1": -1.1, "Zn2": -1.16}, "mean_basin_volumes_Å3": {"Y": 17.1, "Co": 19.8, "Zn": 26.0}}, "structure": {"cell": {"a": 7.076, "b": 3.56, "c": 7.682, "beta": 106.11}, "sites": [["Y", "2m", 0.0797, 0, 0.7188], ["Y", "2m", 0.3895, 0, 0.2098], ["Co", "2n", 0.346, 0.5, 0.9018], ["Zn", "1b", 0, 0.5, 0], ["Zn", "2n", 0.3075, 0.5, 0.5218]], "relaxed_in": "r²SCAN", "starting_structure": "a calculated one from the Open Quantum Materials Database"}, "ground_state": {"method": "r²SCAN", "program": "our DFT code", "energy_above_hull_meV_per_atom": 59, "magnetic_order": "ferromagnetic"}, "run_times": {"this_property": ["Our DFT code, r²SCAN single point with Bader charges (9 atoms, 528 k-points, spin-polarised): 65 s on 16 vCPUs (AMD EPYC)."]}}